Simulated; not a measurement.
{"formula": "La2ScPt4Sn3", "space_group": "P-4m2", "property": "electric field gradients and quadrupole couplings", "method": {"name": "r²SCAN", "program": "dft", "known_error": "These runs use's own PAW data, which differ from the ground state's."}, "notes": ["The gradients are for atoms at rest. Vzz is the tensor's principal value of largest size. A coupling is the size of eQVzz/h, for the isotope's tabulated quadrupole moment Q (Stone, IAEA, INDC(NDS)-0833, 2021). A site's number counts its element's sites in the structure's order.", "Spin–orbit coupling is left out, which can move the gradients at and beside Pt and Sn. In our tests it moved some heavy elements' by next to nothing, and Bi's in Bi₂Se₃ by over half."], "caution": "Some of these results are doubtful; see the notes after them.", "structure": {"cell": {"a": 4.587, "c": 10.828}, "sites": [["La", "2g", 0, 0.5, 0.2661], ["Sc", "1a", 0, 0, 0], ["Pt", "1c", 0.5, 0.5, 0.5], ["Pt", "1d", 0, 0, 0.5], ["Pt", "2g", 0, 0.5, 0.867], ["Sn", "1b", 0.5, 0.5, 0], ["Sn", "2g", 0, 0.5, 0.6269]], "relaxed_in": "r²SCAN", "starting_structure": "a calculated one from the Alexandria database"}, "values": {"sites": {"La": {"Vzz_1e21_V_per_m2": 5.48, "asymmetry": 0.03, "isotope": "139La", "quadrupole_coupling_size_MHz": 27.3, "highest_NQR_line_MHz": 5.85}, "Sc": {"Vzz_1e21_V_per_m2": 3.77, "asymmetry": 0.0, "isotope": "45Sc", "quadrupole_coupling_size_MHz": 20.0, "highest_NQR_line_MHz": 4.3}, "Pt1": {"Vzz_1e21_V_per_m2": 0.74, "asymmetry": 0.0, "Vzz_axis": "along c"}, "Pt2": {"Vzz_1e21_V_per_m2": -1.17, "asymmetry": 0.0, "Vzz_axis": "along c"}, "Pt3": {"Vzz_1e21_V_per_m2": 30.3, "asymmetry": 0.6, "Vzz_axis": "at right angles to c"}, "Sn1": {"Vzz_1e21_V_per_m2": 6.44, "asymmetry": 0.0}, "Sn2": {"Vzz_1e21_V_per_m2": -2.12, "asymmetry": 0.24}}}, "ground_state": {"method": "r²SCAN", "program": "dft", "energy_above_hull_meV_per_atom": 73, "magnetic_order": "none"}, "notes_on_the_results": {"notes": ["At Pt1, a coarser mesh of k-points changes the gradient by 20%.", "By Löwdin's projections in the DFT code, Pt1's d orbitals hold 9.10 electrons, and dxy + dx²−y² − (dxz + dyz)/2 − dz² is +0.03, with z along the axis of Vzz; Pt2's d orbitals hold 9.10 electrons, and dxy + dx²−y² − (dxz + dyz)/2 − dz² is +0.02, with z along the axis of Vzz; Pt3's d orbitals hold 9.06 electrons, and dxy + dx²−y² − (dxz + dyz)/2 − dz² is 0.00, with z along the axis of Vzz. These counts move charge from anions to cations, so they compare only between sites with like neighbours, and to about 0.03 electron. A positive imbalance makes Vzz more positive, but uneven p orbitals, which aren't counted, often outweigh it.", "The gradient at Pt1, Pt2 and Pt3 is what is left of large parts that cancel.", "At La, Sc, Sn1 and Sn2, a coarser mesh of k-points may change the gradient by up to a quarter, or by 0.04 × 10²¹ V/m² where it is small.", "We haven't compared a gradient at Pt1, Pt2 and Pt3 with measurement, so the known error doesn't cover it."]}, "run_times": {"this_property": ["r²SCAN single point with electric field gradients (10 atoms, 1,690 k-points): 3.5 min on 4 vCPUs (Intel Xeon).", "r²SCAN single point with electric field gradients on a coarser k-mesh as a check (10 atoms, 784 k-points): 2.2 min on 4 vCPUs (Intel Xeon).", "r²SCAN single point (10 atoms, 384 k-points): 57 s on 4 vCPUs (Intel Xeon).", "Together these used 27 vCPU-minutes."]}}